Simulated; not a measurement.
{"formula": "KTl5Br6", "space_group": "C2/m", "property": "refractive index and optical absorption", "method": {"name": "r²SCAN+rVV10 by independent particles, moved to HSE06's gap, without excitons, local fields, phonons or spin–orbit coupling", "program": "dft", "known_error": "In our tests on 54 crystals with direct gaps over 1.2 eV, it missed the refractive index measured below the gap by 3% on average, while Abbe numbers were about a quarter too high, and absorption near the edge was often only half the measured."}, "notes": ["The onsets share the error of HSE06's gap. In our tests on ten halides of Tl or Pb, HSE06 without spin–orbit coupling missed the measured gap by 0.3 eV on average, either way.", "In our tests on five halides of Tl or Pb, HSE06's gap with the coupling was 0.4 to 1.0 eV narrower than the measured one.", "Coordinates of k are in the reciprocal axes of the conventional cell.", "The remaining notes are on the crystal's structure and ground state.", "Without spin–orbit coupling, the gap in r²SCAN+rVV10 of a halide of Tl or Pb is typically about 10% too narrow.", "With spin–orbit coupling a gap in r²SCAN+rVV10 is usually too narrow, so it needn't be nearer the real one than the gap without."], "caution": "Some of these results are doubtful; see the notes after them.", "structure": {"cell": {"a": 8.081, "b": 13.973, "c": 8.071, "beta": 109.43}, "sites": [["K", "2a", 0, 0, 0], ["Tl", "2d", 0, 0.5, 0.5], ["Tl", "4g", 0, 0.3341, 0], ["Tl", "4h", 0, 0.1684, 0.5], ["Br", "4i", 0.2439, 0, 0.7492], ["Br", "8j", 0.2455, 0.1642, 0.2455]], "relaxed_in": "r²SCAN+rVV10", "starting_structure": "a calculated one from the Alexandria database"}, "values": {"refractive_index_at_long_wavelengths": 2.1, "electronic_permittivity": 4.42, "refractive_index_at_589_nm": 2.21, "birefringence_at_long_wavelengths": 0.003, "birefringence_at_589_nm": 0.005, "abbe_number": 14, "onset_of_direct_absorption_at_1_per_μm_eV": 3.23, "onset_above_band_gap_eV": 0.05, "onset_of_direct_absorption_at_10_per_μm_eV": 3.91, "direct_absorption_at_589_nm_per_μm": 0, "efficiency_of_an_ideal_solar_cell_0.5_μm_thick_by_direct_absorption_percent": 2.6}, "ground_state": {"method": "r²SCAN+rVV10", "program": "dft", "energy_above_hull_meV_per_atom": 28, "magnetic_order": "none"}, "notes_on_the_results": {"notes": ["Every transition is moved up by 0.44 eV, which makes the least direct gap 3.20 eV, as in HSE06. That is also its band gap, to within 0.02 eV.", "The transition across r²SCAN+rVV10's least direct gap, at the zone-boundary point k = (0, 1, 0), is allowed: its Kane energy 2|p|²/m is 1.2 eV, as a mean over polarisations.", "The polarisations' onsets lie close together: their spread, from where one reaches 1 per μm to where all do, is 0.01 eV.", "Up to 10 eV, the mean ε₂, smoothed, has a peak of 10 at 5.6 eV.", "Sunlight (AM1.5G) offers 1.1 mA/cm² above the band gap of 3.18 eV, of which a film 500 nm thick on a mirror, with no reflection at its front, absorbs 1.0. With only the radiative loss of a perfect absorber with that gap, a film's efficiency would be 2.6%.", "Spin–orbit coupling, which is left out, narrows the least direct gap by 0.26 eV, and may move the onsets by as much."]}, "run_times": {"this_property": ["HSE06 single point with band energies (12 atoms, 3×3×3 k-mesh, bands at 5 k-points): 1.7 min on 16 vCPUs (AMD EPYC).", "r²SCAN+rVV10 single point with independent-particle optics, 2 runs (12 atoms, 36 k-points): 33 s (1 k-point for the optics, 30 empty bands) and 15 min (74 empty bands) on 4 vCPUs (AMD EPYC).", "Together these used 89 vCPU-minutes."]}}